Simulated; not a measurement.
{"reaction": "AlMe2(OtBu) → AlMe2(OH) + Me2C=CH2", "what": "Loss of an alkene from OtBu in (tert-butoxo)dimethylaluminium, in the gas", "ligands": {"Me": "methyl", "OtBu": "tert-butoxo", "OH": "hydroxo"}, "about": "Each species is calculated as one uncharged molecule in vacuum, in its lowest form found, whatever its form in a real solid, liquid or vapour. Molecules are chosen to fill series, and some have never been made.", "series": ["Loss of an alkene from OtBu in MMe2(OtBu), in the gas", "Loss of an alkene from X in AlMe2X, in the gas", "Loss of an alkene from OtBu in Al(OtBu)Z2, in the gas"], "method": {"program": "The DFT code, in Gaussian basis sets, with all electrons and scalar relativity (X2C).", "structures": "Shapes, conformers and spins were searched with the learned potential OrbMol-v2. The lowest few of each spin were then relaxed in PBE0-D3(BJ), which also gave the harmonic vibrations. That used x2c-TZVPPall on C and H, and the energies' basis on other atoms.", "energies": "Single points on those structures, each with a search for lower electronic states, in x2c-TZVPPall (quadruple zeta from K on) with added diffuse functions, and with no counterpoise correction. Open shells are unrestricted, and so is a singlet where that lowers it. Each species has the spin that is lowest in ωB97M-V, which is the main method. ωB97M(2) is a double hybrid.", "CCSD(T)": "On restricted Hartree–Fock orbitals, in x2c-TZVPPall, plus MP2's change on going to x2c-QZVPPall with added diffuse functions. Hf to Hg instead have cc-pwCVTZ-PP and cc-pwCVQZ-PP, with core potentials. The valence is correlated, with any shells just under it, and the rest is frozen. It isn't extrapolated to a complete basis.", "thermal_terms": "An ideal gas at 1 bar, of rigid rotors with PBE0-D3(BJ)'s unscaled harmonic vibrations. The entropy of modes under about 100 cm⁻¹ is damped by Grimme's formula. Only one conformer counts, so entropies and free energies of floppy molecules are rough. All the methods share these terms, and the spin–orbit shift.", "charges_and_bond_orders": "Intrinsic charges and spin populations come from the DFT code's own form of intrinsic atomic orbitals, and bond orders are Wiberg–Mayer indices in similar orbitals.", "spin_orbit_coupling": "Only degenerate radicals' first-order lowering is counted, from their PBE0 orbitals, or for a free atom from the DFT code's built-in PBE atom."}, "check_against_measurements": "This kind of step is unchecked, as the check had no such case. On 16 measured enthalpies of reductive elimination (of H2, CH4, SiH4 or a halogen, mostly from groups 13 and 14), ωB97M-V is off by a mean of 11 kJ/mol (3.7%), and passes the marks that were set beforehand.", "check_of_the_search": "Of 139 random reactions that were searched again, with 2.5 times the effort and other random starts, 0 of 263 species and 2 of 32 saddles came out over 4 kJ/mol lower. The largest fall in a barrier was 41 kJ/mol (13%). The reaction enthalpies moved by a mean of 0.1 kJ/mol (0.04%). That leaves out 1 whose repeat hadn't ended.", "products_less_reactants": {"enthalpy_at_298_K_kJ_per_mol": {"ωB97M-V": 58.7, "PBE0-D3(BJ)": 62.8, "r²SCAN-D4": 59.9, "ωB97M(2)": 59.5, "CCSD(T)": 55.5}, "agreement": "The 5 values agree on its sign. They span 7 kJ/mol, or 12% of ωB97M-V's.", "its_parts_kJ_per_mol": {"ωB97M-V electronic energy": 68.3, "spin–orbit shift": 0.0, "PBE0-D3(BJ) zero-point energy": -11.9, "heating to 298 K": 2.3}, "PBE0-D3(BJ)_entropy_at_298_K_J_per_mol_K": 180, "ωB97M-V_Gibbs_energy_at_1_bar_kJ_per_mol": {"298 K": 5, "500 K": -33, "700 K": -72}, "D3(BJ)_dispersion's_part_of_PBE0's_value_kJ_per_mol": 13.7}, "barrier": {"path": "One step, in the reactant's spin, in which a hydrogen moves from the alkyl group's second carbon to the ligand's donor atom, whose bond to that group breaks. No other mechanism was searched, and one may be faster.", "search": "It's the lowest found in 24 tries with the learned potential OrbMol-v2, refined in PBE0-D3(BJ). Only the potential's own saddle, which lies close by, was followed downhill to both sides.", "check_against_measurements": "This kind of step is unchecked, as the check had no such case. A check on 9 measured activation energies (of β-hydride elimination from alkyls of B, Al and Ga, and of the decay of SiH4, Si2H6 and GeH4) missed its marks, as only 5 gave a saddle in PBE0. With ωB97M-V added for such saddles, 9 of the same cases give one, and ωB97M-V is off by a mean of 10 kJ/mol (6.3%), and most on Si2H6, whose saddle lies under its products. Its changes between like molecules are 83% off, and too few are clear for a verdict.", "from_the_separate_reactants_to_the_saddle_without_tunnelling": {"enthalpy_at_298_K_kJ_per_mol": {"ωB97M-V": 254.7, "PBE0-D3(BJ)": 247.6, "r²SCAN-D4": 231.7, "ωB97M(2)": 255.3, "CCSD(T)": 260.6}, "agreement": "The 5 values agree on its sign. They span 29 kJ/mol, or 11% of ωB97M-V's.", "its_parts_kJ_per_mol": {"ωB97M-V electronic energy": 274.0, "spin–orbit shift": 0.0, "PBE0-D3(BJ) zero-point energy": -20.5, "heating to 298 K": 1.2}, "PBE0-D3(BJ)_entropy_at_298_K_J_per_mol_K": 9, "ωB97M-V_Gibbs_energy_at_1_bar_kJ_per_mol": {"298 K": 252, "500 K": 251, "700 K": 249}, "D3(BJ)_dispersion's_part_of_PBE0's_value_kJ_per_mol": 0.7}, "saddle_in_PBE0-D3(BJ)": {"imaginary_wavenumber_cm⁻¹": 1745, "breaking": [{"bond": "C–H", "length_Å": 1.308, "order": 0.47}, {"bond": "O–C", "length_Å": 2.035, "order": 0.34}], "forming": [{"bond": "O–H", "length_Å": 1.331, "order": 0.31}], "moving_hydrogen's_intrinsic_charge_e": 0.34, "centre's_intrinsic_charge_e": 1.22, "atoms_Å": "Al 0.000 0.000 0.000; C 0.362 -0.409 -1.879; H -0.387 -1.103 -2.273; H 0.351 0.480 -2.514; H 1.332 -0.899 -2.000; C -0.651 1.770 0.540; H 0.088 2.544 0.308; H -0.877 1.843 1.607; H -1.558 2.041 -0.010; C -1.342 -1.295 3.392; C 0.114 -1.527 3.200; C 1.044 -0.473 3.684; C 0.595 -2.836 2.957; O 0.236 -1.172 1.200; H -1.569 -1.463 4.451; H -1.629 -0.276 3.139; H -1.931 -1.997 2.806; H 2.049 -0.628 3.295; H 1.090 -0.546 4.777; H 0.700 0.526 3.423; H 1.617 -3.059 3.245; H 0.570 -2.337 1.749; H -0.113 -3.654 3.033"}}, "rates": {"method": "Transition-state theory for this one path, with no tunnelling or recrossing. It's capped where the step or its reverse would outrun the collisions of hard spheres 5 Å across. It's the forward rate alone, in the high-pressure limit, so a small molecule at a reactor's pressure can be far slower, and a surface far faster. The rates aren't checked against measurements, and an error of 10 kJ/mol changes one 8-fold at 300 °C. The methods share their entropies, whose error can be tenfold too, and isn't in the spread.", "200 °C": {"log10_of_the_rate_per_s": {"ωB97M-V": -14.7, "PBE0-D3(BJ)": -13.9, "r²SCAN-D4": -12.2, "ωB97M(2)": -14.8, "CCSD(T)": -15.3}, "spread_across_methods_in_powers_of_ten": 3.2, "in_ωB97M-V": {"set_by": "the saddle", "ΔH_kJ_per_mol": 255, "log10_of_the_prefactor_of_exp(−ΔH/RT)_per_s": 13.5}}, "300 °C": {"log10_of_the_rate_per_s": {"ωB97M-V": -9.7, "PBE0-D3(BJ)": -9.1, "r²SCAN-D4": -7.6, "ωB97M(2)": -9.8, "CCSD(T)": -10.3}, "spread_across_methods_in_powers_of_ten": 2.6, "in_ωB97M-V": {"set_by": "the saddle", "ΔH_kJ_per_mol": 255, "log10_of_the_prefactor_of_exp(−ΔH/RT)_per_s": 13.6}}, "400 °C": {"log10_of_the_rate_per_s": {"ωB97M-V": -6.2, "PBE0-D3(BJ)": -5.7, "r²SCAN-D4": -4.4, "ωB97M(2)": -6.3, "CCSD(T)": -6.7}, "spread_across_methods_in_powers_of_ten": 2.2, "in_ωB97M-V": {"set_by": "the saddle", "ΔH_kJ_per_mol": 256, "log10_of_the_prefactor_of_exp(−ΔH/RT)_per_s": 13.6}}}, "species": [{"species": "AlMe2(OtBu)", "name": "(tert-butoxo)dimethylaluminium", "formula": "C6H15AlO", "spin": "singlet", "starts_relaxed": {"by the learned potential": 32, "by DFT, until clearly higher": 3}, "in_PBE0-D3(BJ)": {"bonds_to_the_centre": [{"ligand": "Me", "count": 2, "distances_Å": {"Al–C": 1.953}, "bond_order": 0.8, "relaxed_force_constant_N_per_m": 229, "ligand's_intrinsic_charge_e": -0.4}, {"ligand": "OtBu", "count": 1, "distances_Å": {"Al–O": 1.693}, "bond_order": 0.83, "relaxed_force_constant_N_per_m": 386, "ligand's_intrinsic_charge_e": -0.47}], "angles_degrees": {"C–Al–C": [123], "C–Al–O": [115, 121]}, "centre's_charge_e": {"intrinsic": 1.25, "Bader": 2.36}, "dipole_moment_D": 0.81, "highest_filled_level_eV": -7.36, "orbital_gap_eV": 6.94, "zero_point_energy_kJ_per_mol": 517.0, "entropy_at_298_K_J_per_mol_K": 461, "strongest_harmonic_infrared_bands_[cm⁻¹,km/mol]": [[718, 121], [745, 98], [1086, 210], [1245, 202], [3133, 113]], "atoms_Å": "Al 0.000 0.000 0.000; C -0.110 0.569 1.865; H 0.523 -0.065 2.496; H 0.235 1.597 1.999; H -1.123 0.498 2.266; C 1.127 0.883 -1.315; H 0.681 1.830 -1.637; H 2.110 1.128 -0.903; H 1.271 0.270 -2.207; C -3.121 -1.575 0.255; C -1.811 -2.273 -0.089; C -1.240 -2.962 1.145; C -2.035 -3.289 -1.200; O -0.889 -1.323 -0.572; H -2.967 -0.843 1.051; H -3.873 -2.290 0.593; H -3.510 -1.056 -0.623; H -1.078 -2.240 1.948; H -0.285 -3.433 0.902; H -1.918 -3.734 1.514; H -2.422 -2.791 -2.090; H -1.092 -3.772 -1.462; H -2.747 -4.058 -0.893"}}, {"species": "AlMe2(OH)", "name": "hydroxodimethylaluminium", "formula": "C2H7AlO", "spin": "singlet", "starts_relaxed": {"by the learned potential": 24, "by DFT, until clearly higher": 1}, "in_PBE0-D3(BJ)": {"bonds_to_the_centre": [{"ligand": "Me", "count": 2, "distances_Å": {"Al–C": 1.945}, "bond_order": 0.82, "relaxed_force_constant_N_per_m": 237, "ligand's_intrinsic_charge_e": -0.39}, {"ligand": "OH", "count": 1, "distances_Å": {"Al–O": 1.705}, "bond_order": 0.83, "relaxed_force_constant_N_per_m": 384, "ligand's_intrinsic_charge_e": -0.51}], "angles_degrees": {"C–Al–C": [125], "C–Al–O": [115, 120]}, "centre's_charge_e": {"intrinsic": 1.29, "Bader": 2.36}, "dipole_moment_D": 1.3, "highest_filled_level_eV": -7.65, "orbital_gap_eV": 7.13, "zero_point_energy_kJ_per_mol": 221.9, "entropy_at_298_K_J_per_mol_K": 351, "strongest_harmonic_infrared_bands_[cm⁻¹,km/mol]": [[384, 100], [595, 86], [690, 71], [736, 205], [862, 154]], "atoms_Å": "Al 0.000 0.000 0.000; C 0.420 -0.835 -1.705; H -0.426 -1.391 -2.116; H 1.241 -1.550 -1.586; H 0.743 -0.100 -2.446; C -1.256 -0.716 1.313; H -1.785 0.070 1.856; H -2.001 -1.369 0.853; H -0.727 -1.316 2.061; O 0.852 1.438 0.336; H 0.747 1.933 1.144"}}, {"species": "Me2C=CH2", "name": "isobutene", "formula": "C4H8", "smiles": "C=C(C)C", "spin": "singlet"}], "run_times": ["search over shapes, conformers and spins, with the learned potential OrbMol-v2, 3 runs (11 to 23 atoms): 18 to 127 s each on 4 vCPUs (AMD EPYC, Intel Xeon).", "PBE0-D3(BJ) relaxations and vibrations, in the DFT code (23 atoms): 132 s on 8 vCPUs (AMD EPYC).", "single points in four functionals, with PBE0's charges and bond orders, in the DFT code, 2 runs (23 atoms): 81 to 109 s each on 8 vCPUs (AMD EPYC).", "PBE0-D3(BJ) relaxations and vibrations, in the DFT code, 2 runs (11 to 12 atoms): 16 to 28 s each on 4 vCPUs (AMD EPYC).", "single points in four functionals, with PBE0's charges and bond orders, in the DFT code, 2 runs (11 to 12 atoms): 46 to 53 s each on 4 vCPUs (AMD EPYC).", "CCSD(T) in a triple-zeta basis, and MP2 in a quadruple-zeta one, in the DFT code, 2 runs (23 atoms): 248 to 335 s each on 32 vCPUs (AMD EPYC).", "CCSD(T) in a triple-zeta basis, and MP2 in a quadruple-zeta one, in the DFT code, 2 runs (11 to 12 atoms): 14 to 16 s each on 8 vCPUs (AMD EPYC).", "search for the saddle point, with the learned potential OrbMol-v2 (23 atoms): 378 s on 4 vCPUs (AMD EPYC).", "PBE0-D3(BJ) saddle search and vibrations, in the DFT code (23 atoms): 93 s on 8 vCPUs (AMD EPYC)."]}